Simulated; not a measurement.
{"formula": "ZnIn2Te4", "space_group": "P-42m", "property": "dielectric response", "method": {"name": "r²SCAN perturbation theory for the field, and r²SCAN+rVV10 finite displacements for the vibrations, at 0 K", "program": "dft", "known_error": "In our tests against measurements, in r²SCAN, electronic permittivities of main-group and closed-shell compounds were typically 4% too high (65 crystals), and static ones under 20 were 4% off (85, mostly measured at room temperature)."}, "notes": ["In our tests on crystals that have gaps under 1.5 eV and no Pb or Bi, the electronic permittivity was up to 40% off.", "The indices and the reflectance, at normal incidence, hold well below the gap and above the vibrations, and the polarisability is by Clausius and Mossotti's relation. A single permittivity is a mean over directions, and the single index and the reflectance follow from the mean electronic permittivity. The principal indices are listed lowest first, and the birefringence is their spread.", "Tensors have x along a and y in the plane of a and b, and a Born tensor is that of the atom at its site's listed position, with a row for each direction of the field.", "The listed frequencies are harmonic, at Γ and transverse, with each degenerate set given once. Stability away from Γ wasn't calculated.", "The static permittivity is for a cell that keeps its shape, so it leaves out any part from a piezoelectric strain.", "The values leave out spin–orbit coupling.", "The remaining notes are on the crystal's structure and ground state.", "Without spin–orbit coupling, a narrow gap in r²SCAN+rVV10 of a compound of Sb, Te, Hg or Tl can be too wide as well as too narrow.", "With spin–orbit coupling a gap in r²SCAN+rVV10 is usually too narrow, so it needn't be nearer the real one than the gap without."], "caution": "Some of these results are doubtful; see the notes after them.", "structure": {"cell": {"a": 6.19, "c": 6.115}, "sites": [["Zn", "1a", 0, 0, 0], ["In", "2f", 0.5, 0, 0.5], ["Te", "4n", 0.2647, 0.2647, 0.2139]], "relaxed_in": "r²SCAN+rVV10", "starting_structure": "a calculated one from the Alexandria database"}, "values": {"static_permittivity": 11.9, "electronic_permittivity": 8.79, "ionic_permittivity": 3.12, "refractive_index": 2.96, "principal_refractive_indices": [2.958, 2.958, 2.979], "birefringence": 0.022, "reflectance_below_the_gap": 0.246, "electronic_polarisability_Å3_per_formula_unit": 40.4, "static_permittivity_tensor": [[12.0, 0, 0], [0, 12.0, 0], [0, 0, 11.8]], "electronic_permittivity_tensor": [[8.75, 0, 0], [0, 8.75, 0], [0, 0, 8.88]], "born_charges_e": [{"site": "Zn", "mean": 2.02, "tensor": [[1.93, 0, 0], [0, 1.93, 0], [0, 0, 2.2]]}, {"site": "In", "mean": 2.79, "tensor": [[3.05, 0, 0], [0, 2.67, 0], [0, 0, 2.66]]}, {"site": "Te", "mean": -1.9, "tensor": [[-1.91, 0.62, -0.36], [0.62, -1.91, -0.36], [-0.45, -0.45, -1.88]]}], "infrared_active_frequencies_cm-1": [48, 64, 66, 141, 153, 168, 180, 183], "permittivity_that_each_adds": [0.1, 0.38, 0.11, 0.51, 1.01, 0.05, 0.6, 0.35], "other_optical_frequencies_cm-1": [43, 109, 137, 142, 172], "highest_polar_longitudinal_frequency_cm-1": 196}, "measured": ["Measured on ZnIn2Te4 (I-4): highest zone-centre phonon 171 cm⁻¹ (far-infrared reflectivity)."], "ground_state": {"method": "r²SCAN+rVV10", "program": "dft", "energy_above_hull_meV_per_atom": 0, "magnetic_order": "none"}, "notes_on_the_results": {"notes": ["The least direct gap is only 1.18 eV in r²SCAN+rVV10, whose gaps are usually too narrow, so the electronic permittivity and the figures that grow with it may be too large. In our tests r²SCAN's ε∞ was 7% above measurement in GaAs, but 29% in Cu₂O, whose band edge has d states.", "Of the 3.12 that the ions add to the mean permittivity, 1.01 comes from the vibration at 153 cm⁻¹ (kinetic energy 50% Te and 50% In), 0.60 from that at 180 cm⁻¹ (60% Zn, 22% In and 18% Te) and 0.51 from that at 141 cm⁻¹ (61% Zn and 39% Te). The lowest vibration that adds 0.1 or more is at 64 cm⁻¹ (65% Te and 35% In), and adds 0.38. The polar vibrations' mean frequency, weighted by what each adds and taken over inverse squares, is 118 cm⁻¹. That leaves out those under 64 cm⁻¹, which together add only 0.10.", "The lowest optical vibration's kinetic energy is 51% Te and 49% In, and the highest one's 71% In and 26% Te."]}, "run_times": {"this_property": ["r²SCAN+rVV10 finite-difference Γ-point phonons with their ground state (7 atoms, 5×5×5 k-mesh): 54 s on 16 vCPUs (Intel Xeon).", "r²SCAN DFPT permittivity and Born charges with their ground state (7 atoms, 5×5×5 k-mesh, 7×7×7 k-mesh for the density and further k-points of its own for the field's response): 21 s on 16 vCPUs (AMD EPYC).", "Together these used 20 vCPU-minutes."]}}